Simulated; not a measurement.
{"formula": "BaCu2GeS4", "space_group": "P3_121", "property": "relaxed structure and ground state", "method": {"name": "r²SCAN", "program": "ABINIT 10.8.3", "in_general": "The crystal is relaxed with density functional theory in ABINIT, a plane-wave PAW code, using r²SCAN, a meta-GGA functional, with spin. DFT starts from a learned potential's guess (PET-MAD or PET-OMat) where that lies near the starting structure, and from the starting structure too where the guess goes far. A few collinear magnetic orders are tried wherever a moment survives, and the relaxation keeps the starting symmetry unless such an order lowers it. All this is at 0 K, for perfectly ordered crystals, without zero-point energy, spin–orbit coupling, a Hubbard U or long-range dispersion forces. ABINIT's PAW files are the JTH set, which was made with PBE."}, "values": {"volume_Å3_per_atom": 21.79, "density_g_per_cm3": 4.43, "formation_energy_eV_per_atom": -0.956, "band_gap_eV": 1.37, "least_direct_gap_eV": 1.37, "magnetic_order": "none"}, "structure": {"cell": {"a": 6.244, "c": 15.487}, "sites": [["Ba", "3a", 0.4299, 0, "1/3"], ["Cu", "6c", 0.0677, 0.4217, 0.4221], ["Ge", "3b", 0.2895, 0, "5/6"], ["S", "6c", 0.0471, 0.5317, 0.0527], ["S", "6c", 0.0937, 0.7624, 0.4982]], "relaxed_in": "r²SCAN", "starting_structure": "a measured one from the Crystallography Open Database", "before_relaxation": {"space_group": "P3_1", "cell": {"a": 6.215, "c": 15.534}, "sites": [["Ba", "3a", 0, 0.4363, 0], ["Cu", "3a", 0.0746, 0.4109, 0.7561], ["Cu", "3a", 0.4083, 0.075, 0.9097], ["Ge", "3a", 0, 0.286, 0.4991], ["S", "3a", 0.0379, 0.5199, 0.3892], ["S", "3a", 0.0931, 0.7626, 0.8316], ["S", "3a", 0.3298, 0.2375, 0.5051], ["S", "3a", 0.5166, 0.037, 0.2816]]}}, "measured": ["Measured at an unlisted temperature, in space group P3_1: a = 6.215 Å and c = 15.534 Å (Zeitschrift für Naturforschung B 34, 386, 1979; COD 7221250). The relaxed volume is 0.6% larger. The relaxed crystal is more symmetric than the measured one: its cell's shape differs by strains of up to 0.5%, and its atoms are displaced by up to 0.12 Å."], "notes_on_the_results": {"notes": ["Relaxed BaCu₂GeS₄: space group P3_121, 24 atoms in the primitive cell, 21.79 Å³ per atom, 4.43 g/cm³", "The crystal began in space group P3_1 with 24 atoms in the primitive cell, and ended within 0.03 Å of this higher symmetry.", "Neighbours: Ba has 8 S at 3.16 to 3.26 Å. Cu has 4 S (2 at 2.33, 1 at 2.37 and 1 at 2.40 Å) [CuS₄, with angles of 96 to 130°]. Ge has 4 S at 2.25 Å [GeS₄ tetrahedron, angles 105 to 117°]. S1 has 1 Ge at 2.25 Å, 2 Cu at 2.33 and 2.40 Å and 2 Ba at 3.21 and 3.26 Å. S2 has 1 Ge at 2.25 Å, 2 Cu at 2.33 and 2.37 Å and 2 Ba at 3.16 and 3.20 Å. The shortest Ba–Cu distance is 3.45 Å and Cu–Ge 3.69 Å.", "DFT ends in this structure both from the starting structure and from a learned potential's guess.", "Formation energy: −0.956 eV per atom, from bcc Ba (space group Im-3m), fcc Cu (space group Fm-3m), Ge (space group Fd-3m) and orthorhombic S₈ (space group Fddd).", "Magnetism: no moments survive from a start with parallel spins.", "Band gap (r²SCAN): 1.37 eV, direct, at Γ."], "on_the_method": {"caveats": ["It was published in P3₁, but has P3₁21 within 0.1 Å."]}}, "run_times": {"this_calculation": ["The learned potential PET-MAD, first guess at the structure, which DFT may not use (24 atoms): 11 s on 4 vCPUs (Intel Xeon).", "ABINIT, r²SCAN single point, 2 runs (24 atoms, 9 k-points, spin-polarised, light settings): 12 min each on 16 vCPUs.", "The learned potential PET-OMat, finite-difference Hessian to precondition DFT's relaxation, 3 runs (24 atoms): 9 to 11 s each on 4 vCPUs (AMD EPYC), summing to 29 s.", "ABINIT, r²SCAN relaxation, 3 runs (24 atoms): from 18 min (9 k-points, 4 steps) to 45 min (50 k-points, 3 steps) on 16 vCPUs, summing to 98 min.", "ABINIT, r²SCAN single point with band energies (24 atoms, 32 k-points, bands at 66 k-points): 24 min on 16 vCPUs (Intel Xeon).", "Together these used 39 vCPU-hours."]}}